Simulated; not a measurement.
{"reaction": "ScCl3(PMe3) → ScCl3 + PMe3", "what": "Loss of PMe3 from trichloro(trimethylphosphine)scandium as a neutral molecule, in the gas", "ligands": {"PMe3": "trimethylphosphine"}, "about": "Each species is calculated as one uncharged molecule in vacuum, in its lowest form found, whatever its form in a real solid, liquid or vapour. Molecules are chosen to fill series, and some have never been made.", "series": ["Loss of PMe3 from MCl3(PMe3) as a neutral molecule, in the gas", "Loss of L from ScCl3L as a neutral molecule, in the gas"], "method": {"program": "The DFT code, in Gaussian basis sets, with all electrons and scalar relativity (X2C).", "structures": "Shapes, conformers and spins were searched with the learned potential OrbMol-v2. The lowest few of each spin were then relaxed in PBE0-D3(BJ), which also gave the harmonic vibrations. That used x2c-TZVPPall on C and H, and the energies' basis on other atoms.", "energies": "Single points on those structures, each with a search for lower electronic states, in x2c-TZVPPall (quadruple zeta from K on) with added diffuse functions, and with no counterpoise correction. Open shells are unrestricted, and so is a singlet where that lowers it. Each species has the spin that is lowest in ωB97M-V, which is the main method. ωB97M(2) is a double hybrid.", "CCSD(T)": "On restricted Hartree–Fock orbitals, in x2c-TZVPPall, plus MP2's change on going to x2c-QZVPPall with added diffuse functions. Hf to Hg instead have cc-pwCVTZ-PP and cc-pwCVQZ-PP, with core potentials. The valence is correlated, with any shells just under it, and the rest is frozen. It isn't extrapolated to a complete basis.", "thermal_terms": "An ideal gas at 1 bar, of rigid rotors with PBE0-D3(BJ)'s unscaled harmonic vibrations. The entropy of modes under about 100 cm⁻¹ is damped by Grimme's formula. Only one conformer counts, so entropies and free energies of floppy molecules are rough. All the methods share these terms, and the spin–orbit shift.", "charges_and_bond_orders": "Intrinsic charges and spin populations come from the DFT code's own form of intrinsic atomic orbitals, and bond orders are Wiberg–Mayer indices in similar orbitals.", "spin_orbit_coupling": "Only degenerate radicals' first-order lowering is counted, from their PBE0 orbitals, or for a free atom from the DFT code's built-in PBE atom."}, "check_against_measurements": "This reaction counts as unchecked, as the check had too few cases like it. On 25 measured binding enthalpies of neutral ligands (mostly CO on transition metals, and amines and ethers on group 13), ωB97M-V is off by a mean of 13 kJ/mol (12%), and misses the marks that were set beforehand.", "check_of_the_search": "Of 139 random reactions that were searched again, with 2.5 times the effort and other random starts, 0 of 263 species and 2 of 32 saddles came out over 4 kJ/mol lower. The largest fall in a barrier was 41 kJ/mol (13%). The reaction enthalpies moved by a mean of 0.1 kJ/mol (0.04%). That leaves out 1 whose repeat hadn't ended.", "products_less_reactants": {"enthalpy_at_298_K_kJ_per_mol": {"ωB97M-V": 147.6, "PBE0-D3(BJ)": 158.0, "r²SCAN-D4": 152.5, "ωB97M(2)": 153.2, "CCSD(T)": 155.9}, "agreement": "The 5 values agree on its sign. They span 10 kJ/mol, or 7% of ωB97M-V's.", "its_parts_kJ_per_mol": {"ωB97M-V electronic energy": 154.9, "spin–orbit shift": 0.0, "PBE0-D3(BJ) zero-point energy": -5.3, "heating to 298 K": -2.0}, "PBE0-D3(BJ)_entropy_at_298_K_J_per_mol_K": 156, "ωB97M-V_Gibbs_energy_at_1_bar_kJ_per_mol": {"298 K": 101, "500 K": 67, "700 K": 33}, "D3(BJ)_dispersion's_part_of_PBE0's_value_kJ_per_mol": 21.8}, "the_broken_bond_in_PBE0-D3(BJ)": {"ligand": "PMe3", "distances_Å": {"Sc–P": 2.647}, "bond_order": 0.54, "relaxed_force_constant_N_per_m": 92, "ligand's_intrinsic_charge_e": 0.32, "ligand's_Bader_charge_e": 0.17, "electronic_energy_to_part_the_unrelaxed_fragments_kJ_per_mol": 181, "their_relaxation_afterwards_kJ_per_mol": {"the rest": -4, "the ligand": -13}}, "ceilings_on_the_rate": {"method": "A rough ceiling, as no path was searched: the equilibrium constant, times the rate at which the two products would rejoin if every collision of hard spheres 5 Å across did so, and at most kT/h. A barrier to rejoining, a change of spin or the need to line up makes the real rate lower, perhaps by powers of ten. It's the forward rate alone, in the high-pressure limit, so a small molecule at a reactor's pressure can be far slower, and a surface far faster. The rates aren't checked against measurements, and an error of 10 kJ/mol changes one 8-fold at 300 °C. The methods share their entropies, whose error can be tenfold too, and isn't in the spread.", "200 °C": {"log10_of_the_rate_per_s": {"ωB97M-V": 1.9, "PBE0-D3(BJ)": 0.7, "r²SCAN-D4": 1.3, "ωB97M(2)": 1.2, "CCSD(T)": 0.9}, "spread_across_methods_in_powers_of_ten": 1.1, "in_ωB97M-V": {"set_by": "the products' parting", "ΔH_kJ_per_mol": 145, "log10_of_the_prefactor_of_exp(−ΔH/RT)_per_s": 17.9}}, "300 °C": {"log10_of_the_rate_per_s": {"ωB97M-V": 4.7, "PBE0-D3(BJ)": 3.8, "r²SCAN-D4": 4.3, "ωB97M(2)": 4.2, "CCSD(T)": 4.0}, "spread_across_methods_in_powers_of_ten": 0.9, "in_ωB97M-V": {"set_by": "the products' parting", "ΔH_kJ_per_mol": 143, "log10_of_the_prefactor_of_exp(−ΔH/RT)_per_s": 17.8}}, "400 °C": {"log10_of_the_rate_per_s": {"ωB97M-V": 6.8, "PBE0-D3(BJ)": 6.0, "r²SCAN-D4": 6.4, "ωB97M(2)": 6.3, "CCSD(T)": 6.1}, "spread_across_methods_in_powers_of_ten": 0.8, "in_ωB97M-V": {"set_by": "the products' parting", "ΔH_kJ_per_mol": 142, "log10_of_the_prefactor_of_exp(−ΔH/RT)_per_s": 17.8}}}, "species": [{"species": "ScCl3(PMe3)", "name": "trichloro(trimethylphosphine)scandium", "formula": "C3H9Cl3PSc", "spin": "singlet", "starts_relaxed": {"by the learned potential": 32, "by DFT, until clearly higher": 2}, "in_PBE0-D3(BJ)": {"bonds_to_the_centre": [{"ligand": "Cl", "count": 3, "distances_Å": {"Sc–Cl": 2.304}, "bond_order": 0.86, "relaxed_force_constant_N_per_m": 186, "ligand's_intrinsic_charge_e": -0.49}, {"ligand": "PMe3", "count": 1, "distances_Å": {"Sc–P": 2.647}, "bond_order": 0.54, "relaxed_force_constant_N_per_m": 92, "ligand's_intrinsic_charge_e": 0.32}], "angles_degrees": {"Cl–Sc–Cl": [119], "Cl–Sc–P": [94, 95]}, "centre's_charge_e": {"intrinsic": 1.15, "Bader": 1.95}, "dipole_moment_D": 5.98, "highest_filled_level_eV": -8.2, "orbital_gap_eV": 6.61, "zero_point_energy_kJ_per_mol": 310.1, "entropy_at_298_K_J_per_mol_K": 489, "strongest_harmonic_infrared_bands_[cm⁻¹,km/mol]": [[210, 27], [446, 279], [969, 51], [982, 84], [1314, 28]], "atoms_Å": "Sc 0.000 0.000 0.000; Cl 0.157 2.281 0.287; Cl -0.842 -0.837 -1.976; Cl 0.166 -1.385 1.835; C 3.712 0.253 0.554; P 2.533 -0.300 -0.710; C 2.984 0.619 -2.208; C 2.988 -2.021 -1.059; H 3.539 -0.312 1.470; H 3.538 1.308 0.764; H 4.743 0.110 0.224; H 2.798 1.681 -2.043; H 2.353 0.285 -3.032; H 4.033 0.468 -2.466; H 4.038 -2.103 -1.346; H 2.358 -2.398 -1.865; H 2.803 -2.623 -0.169"}}, {"species": "ScCl3", "name": "scandium trichloride", "formula": "Cl3Sc", "spin": "singlet", "starts_relaxed": {"by the learned potential": 16, "by DFT, until clearly higher": 3}, "in_PBE0-D3(BJ)": {"bonds_to_the_centre": [{"ligand": "Cl", "count": 3, "distances_Å": {"Sc–Cl": 2.269}, "bond_order": 0.94, "relaxed_force_constant_N_per_m": 221, "ligand's_intrinsic_charge_e": -0.44}], "angles_degrees": {"Cl–Sc–Cl": [120]}, "centre's_charge_e": {"intrinsic": 1.32, "Bader": 2.01}, "dipole_moment_D": 0.01, "highest_filled_level_eV": -9.26, "orbital_gap_eV": 6.06, "zero_point_energy_kJ_per_mol": 9.4, "entropy_at_298_K_J_per_mol_K": 330, "strongest_harmonic_infrared_bands_[cm⁻¹,km/mol]": [[481, 384]], "atoms_Å": "Sc 0.000 0.000 0.000; Cl -1.474 -0.930 -1.454; Cl -0.661 0.530 2.105; Cl 2.135 0.407 -0.653"}}, {"species": "PMe3", "name": "trimethylphosphine", "formula": "C3H9P", "smiles": "CP(C)C", "spin": "singlet"}], "run_times": ["search over shapes, conformers and spins, with the learned potential OrbMol-v2, 3 runs (4 to 17 atoms): 13 to 92 s each on 4 vCPUs (AMD EPYC).", "PBE0-D3(BJ) relaxations and vibrations, in the DFT code (17 atoms): 302 s on 8 vCPUs (AMD EPYC).", "single points in four functionals, with PBE0's charges and bond orders, in the DFT code (17 atoms): 110 s on 8 vCPUs (AMD EPYC).", "PBE0-D3(BJ) relaxations and vibrations, in the DFT code, 2 runs (4 to 13 atoms): 23 to 143 s each on 4 vCPUs (AMD EPYC).", "single points in four functionals, with PBE0's charges and bond orders, in the DFT code, 2 runs (4 to 13 atoms): 56 to 61 s each on 4 vCPUs (AMD EPYC).", "CCSD(T) in a triple-zeta basis, and MP2 in a quadruple-zeta one, in the DFT code, 2 runs (13 to 17 atoms): 18 to 759 s each on 16 vCPUs (AMD EPYC, Intel Xeon).", "CCSD(T) in a triple-zeta basis, and MP2 in a quadruple-zeta one, in the DFT code (4 atoms): 23 s on 8 vCPUs (AMD EPYC).", "PBE0-D3(BJ) single points of the two unrelaxed fragments, in the DFT code (4 atoms): 11 s on 4 vCPUs (AMD EPYC)."]}